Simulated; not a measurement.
{"formula": "CrCmO4Cl", "space_group": "C2/m", "property": "electric field gradients and quadrupole couplings", "method": {"name": "r²SCAN", "program": "dft", "known_error": "In our tests on 74 crystals, none a known magnet or with a U, 83 quadrupole couplings lay typically 10% from the measured ones, but small ones can be far off, and in four salts with nearly degenerate d orbitals Fe's Mössbauer splittings were mostly 1.6 to 3 times too large."}, "notes": ["The gradients are for atoms at rest. Vzz is the tensor's principal value of largest size. A coupling is the size of eQVzz/h, for the isotope's tabulated quadrupole moment Q (Stone, IAEA, INDC(NDS)-0833, 2021). A site's number counts its element's sites in the structure's order.", "Spin–orbit coupling is left out, which can move the gradients at and beside Cm. In our tests it moved some heavy elements' by next to nothing, and Bi's in Bi₂Se₃ by over half.", "The gradients are those of the magnetic state, whose order, uneven filling of the orbitals or slight distortion can give a site a gradient or an asymmetry that the structure's symmetry forbids. Where it makes a site's atoms differ, the largest is given. An NQR line leaves out the hyperfine field of that order, which would split it.", "The remaining notes are on the crystal's structure and ground state.", "Nearly all the compounds of Cm from which the hull is built are copies of like elements' compounds, so a missing competing phase is likelier than usual.", "The gap in r²SCAN is typically 20 to 30% too narrow, by our tests.", "With spin–orbit coupling a gap in r²SCAN is usually too narrow, so it needn't be nearer the real one than the gap without.", "r²SCAN can choose the wrong magnetic order, or give one to a crystal that really has none."], "caution": "Some of these results are doubtful; see the notes after them.", "values": {"sites": {"Cr": {"Vzz_1e21_V_per_m2": 3.24, "asymmetry": 0.41, "isotope": "53Cr", "quadrupole_coupling_size_MHz": 11.8, "highest_NQR_line_MHz": 6.04}, "Cm": {"Vzz_1e21_V_per_m2": null}, "Cl": {"Vzz_1e21_V_per_m2": 4.14, "asymmetry": 0.37, "Vzz_axis": "at 36° to its shortest bond (to Cm)", "isotope": "35Cl", "quadrupole_coupling_size_MHz": 8.18, "highest_NQR_line_MHz": 4.18}, "O1": {"Vzz_1e21_V_per_m2": 3.59, "asymmetry": 0.87, "isotope": "17O", "quadrupole_coupling_size_MHz": 2.22, "highest_NQR_line_MHz": 0.6}, "O2": {"Vzz_1e21_V_per_m2": 3.61, "asymmetry": 0.95, "isotope": "17O", "quadrupole_coupling_size_MHz": 2.23, "highest_NQR_line_MHz": 0.596}, "O3": {"Vzz_1e21_V_per_m2": 4.49, "asymmetry": 0.89, "isotope": "17O", "quadrupole_coupling_size_MHz": 2.78, "highest_NQR_line_MHz": 0.747}}}, "structure": {"cell": {"a": 10.086, "b": 7.274, "c": 6.717, "beta": 104.93}, "sites": [["Cr", "4i", 0.1377, 0, 0.2665], ["Cm", "4i", 0.2752, 0, 0.8792], ["Cl", "4i", 0.4821, 0, 0.2397], ["O", "4i", 0.0266, 0, 0.7656], ["O", "4i", 0.2136, 0, 0.5095], ["O", "8j", 0.1858, 0.1792, 0.1461]], "relaxed_in": "r²SCAN", "starting_structure": "a guess, made by putting other elements into another crystal's structure, with its cell estimated from like compounds, by learned potentials and a fit to DFT's volumes"}, "ground_state": {"method": "r²SCAN", "program": "dft", "energy_above_hull_meV_per_atom": 0, "magnetic_order": "antiferromagnetic"}, "notes_on_the_results": {"notes": ["In 10²¹ V/m², Vzz comes out as −4.71 (asymmetry 0.53) at Cm. That isn't given as a value, since the f shell may be partly filled, and this calculation can't be relied on for which of its orbitals are filled.", "By Löwdin's projections, Cl's p orbital along the axis of Vzz holds 1.74 electrons, and the two across it 1.84 each on average. These counts move charge from anions to cations, so they compare only between sites with like neighbours, and to about 0.03 electron. In our tests an imbalance of under 0.2 electron followed the gradient poorly.", "Where the asymmetry is near 1, Vzz's sign and axis say little."]}, "run_times": {"this_property": ["r²SCAN single point with electric field gradients (14 atoms, 180 k-points, spin-polarised): 46 s on 16 vCPUs (Intel Xeon).", "r²SCAN single point (14 atoms, 180 k-points, spin-polarised): 65 s on 16 vCPUs (Intel Xeon).", "Together these used 30 vCPU-minutes."]}}